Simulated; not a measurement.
{"formula": "Y2NiPtGa4", "space_group": "Amm2", "property": "plasma frequency and Fermi velocity", "method": {"name": "r²SCAN", "program": "The DFT code and BoltzTraP2 26.3.1", "known_error": "In our tests on 28 metals, its plasma frequencies missed the measured ones by 13% in the median and were mostly too high, most of all in the magnets Fe and FeSn, at 1.7 and 2.6 times the measured."}, "notes": ["BoltzTraP2 interpolated the bands from 261 irreducible k-points. The sums over the Fermi surface are at 300 K, without spin–orbit coupling. The plasma frequency is Drude's, unscreened. All electrons are taken to have one mean free path λ, which isn't calculated. Correlations that make electrons heavier are left out."], "values": {"plasma_frequency_eV": 3.99, "rms_fermi_velocity_1e5_m_per_s": 5.45, "resistivity_times_mean_free_path_1e-16_ohm_m2": 17.9, "lowest_plasma_frequency_eV": 3.06, "highest_plasma_frequency_eV": 4.89, "resistivity_times_mean_free_path_along_best_axis_1e-16_ohm_m2": 12.0, "resistivity_times_mean_free_path_along_worst_axis_1e-16_ohm_m2": 28.0}, "structure": {"cell": {"a": 6.637, "b": 4.238, "c": 10.105}, "sites": [["Y", "2a", 0, 0, 0], ["Y", "2b", 0.5, 0, 0.1576], ["Ni", "2a", 0, 0, 0.2841], ["Pt", "2b", 0.5, 0, 0.8712], ["Ga", "4c", 0.1886, 0, 0.7134], ["Ga", "4c", 0.2953, 0, 0.4384]], "relaxed_in": "r²SCAN", "starting_structure": "a calculated one from the Open Quantum Materials Database"}, "ground_state": {"method": "r²SCAN", "program": "dft", "energy_above_hull_meV_per_atom": 19, "magnetic_order": "none"}, "notes_on_the_results": {"notes": ["The plasma frequency is 4.89 eV along b, 3.80 along c and 3.06 along a, with a root mean square of 3.99. On their own k-mesh, these sums have 0.36 states per eV and atom at the Fermi level.", "The resistivity times λ is 12.0 × 10⁻¹⁶ Ω m² along b, 20.7 along c and 28.0 along a, with a harmonic mean of 17.9."]}, "run_times": {"this_property": ["r²SCAN single point with band energies (8 atoms, 288 k-points, bands at 108 k-points): 26 s on 4 vCPUs (AMD EPYC).", "r²SCAN single point with band energies, 2 runs (8 atoms, 288 k-points): 16 s (bands at 261 k-points) and 17 s (bands at 320 k-points) on 16 vCPUs (AMD EPYC).", "BoltzTraP2, band interpolation and Boltzmann transport, 2 runs (8 atoms): 6 s (4 bands, 108 irreducible k-points) and 8 s (5 bands, 261 irreducible k-points) on 4 vCPUs (AMD EPYC).", "Together these used 11 vCPU-minutes."]}}